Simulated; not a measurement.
{"formula": "CsAgF3", "space_group": "I4/mcm", "property": "refractive index and optical absorption", "method": {"name": "r²SCAN by independent particles, moved to HSE06's gap, without excitons, local fields, phonons or spin–orbit coupling", "program": "dft", "known_error": "We have no test on magnets, and in our tests on 54 other crystals with direct gaps over 1.2 eV, it missed the refractive index measured below the gap by 3% on average."}, "notes": ["The onsets share the error of HSE06's gap. We have no test on such magnets, and in our tests on 44 magnetic insulators of 3d metals HSE06 missed the measured gap by 0.7 eV on average.", "The remaining notes are on the crystal's structure and ground state.", "r²SCAN can choose the wrong magnetic order, or give one to a crystal that really has none."], "caution": "Some of these results are doubtful; see the notes after them.", "values": {"refractive_index_at_long_wavelengths": 2.24, "electronic_permittivity": 5.01, "refractive_index_at_589_nm": 2.98, "refractive_index_at_589_nm_by_polarisation": {"across c": 2.41, "along c": 3.87}, "birefringence_at_long_wavelengths": 0.609, "birefringence_at_589_nm": 1.468, "abbe_number": null, "onset_of_direct_absorption_at_1_per_μm_eV": 2.11, "onset_above_band_gap_eV": 0.14, "onset_of_direct_absorption_at_10_per_μm_eV": 2.36, "direct_absorption_at_589_nm_per_μm": 0.9, "efficiency_of_an_ideal_solar_cell_0.5_μm_thick_by_direct_absorption_percent": 19.4}, "structure": {"cell": {"a": 6.451, "c": 8.585}, "sites": [["Cs", "4a", 0, 0, 0.25], ["Ag", "4d", 0, 0.5, 0], ["F", "4b", 0, 0.5, 0.25], ["F", "8h", 0.2279, 0.7279, 0]], "relaxed_in": "r²SCAN", "starting_structure": "a measured one from the Crystallography Open Database"}, "ground_state": {"method": "r²SCAN", "program": "dft", "energy_above_hull_meV_per_atom": 0, "magnetic_order": "antiferromagnetic"}, "notes_on_the_results": {"notes": ["Every transition is moved up by 1.75 eV, which makes the least direct gap 1.99 eV, as in HSE06. That is also its band gap, to within 0.02 eV.", "The transition across r²SCAN's least direct gap is forbidden or nearly so: its Kane energy 2|p|²/m is under 0.01 eV. The first transition at that point whose mean Kane energy is 1 eV or more lies 0.64 eV higher.", "Some polarisation reaches 1 per μm at 2.08 eV, and at 2.22 eV all of them do, a spread of 0.15 eV. By axis, it is first reached at 2.22 eV across c and 2.08 eV along c.", "Up to 9 eV, the mean ε₂, smoothed, has peaks of 16 at 2.8 eV and 0.78 at 6.5 eV.", "Light of 589 nm lies above the direct gap, so the index there is the real part of a complex one, which we haven't tested and which can change fast with the wavelength. The mean index rises by 1.0461 from 656 to 486 nm, for an Abbe number of 1.9, which doesn't count, since the crystal absorbs at or near those wavelengths.", "Sunlight (AM1.5G) offers 15.2 mA/cm² above the band gap of 1.97 eV, of which a film 500 nm thick on a mirror, with no reflection at its front, absorbs 12.6. With only the radiative loss of a perfect absorber with that gap, a film's efficiency would be 19.4%. That is as uncertain as the absorption near the edge.", "The shift exceeds the gap that it corrects, so the strength of the absorption near the edge is uncertain. Where that absorption is strong, the index is uncertain too, even at long wavelengths. In a magnet one shift for all transitions is crude, and those within an ion's own shell, which colour many such crystals, are missing.", "The remaining notes are on the crystal's structure and ground state.", "Without a U, the gap in r²SCAN of a compound with moments on an open d shell can be several times too narrow."]}, "run_times": {"this_property": ["HSE06 single point with band energies (20 atoms, 32 k-points, bands at 2 k-points, spin-polarised): 50 s on 16 vCPUs (AMD EPYC).", "r²SCAN single point with independent-particle optics, 2 runs (20 atoms, 256 k-points, spin-polarised): 22 s (1 k-point for the optics, 24 empty bands) and 8.1 min (71 empty bands) on 16 vCPUs (AMD EPYC).", "Together these used 2.5 vCPU-hours."]}}